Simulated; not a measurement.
{"material": "Co(0001) on W-ended WC(0001) (tungsten carbide structure)", "family": "metal films on ceramics with which they would react", "design": {"metal": "Co(0001)", "substrate": "WC(0001):W"}, "interface": "Co(0001) on W-ended WC(0001) (tungsten carbide structure)", "metal_structure": "hcp", "model": "A clean film on a clean face, at 0 K. It is strained to a common cell with at least six of its atoms to a layer, and never to a smaller one or a multiple of that, even where the two lattices match, so it usually meets the face at many different sites. The work of adhesion is the work to part them, or twice the metal's surface energy if that is less. The contact angle follows from it by the Young–Dupré equation.", "method": "r²SCAN+rVV10 with PAW at 450 eV, in the DFT code. The learned potential PET-MAD searched for the face's reconstruction and the film's placing, and DFT relaxed the lowest that it found, with the ceramic's lower half held and the film's outer layers rigid. There is no dipole correction. Each material's crystal and surface energy, and an insulator's band edges, were calculated once beforehand, and aren't among this design's timed runs.", "check_against_measurements": {"summary": "This method failed its check. On 45 pairs that would react, changes in the work of adhesion were 1.3 J/m² from those of liquid drops, mostly read at second hand, where 0.45 was allowed and predicting none gives 0.94. Under half of the large changes had the right sign. The drops' works were divided by 0.78, for temperature. A real drop lies on the products of its reaction, while this film lies on the unreacted crystal. The angle was not scored, and the height and any barrier are unchecked.", "properties": {}}, "warnings": ["The pair was screened for reactions by a potential with no spin, which can miss this metal's."], "work_of_adhesion_J_per_m2": 5.1, "work_to_part_J_per_m2": 5.11, "work_to_part_before_sides_relax_J_per_m2": 5.4, "work_to_part_by_PET_MAD_J_per_m2": 5.96, "given_back_as_sides_relax_J_per_m2": {"film": 0.24, "ceramic": 0.05}, "contact_angle_degrees": 0, "metal_surface_energy_J_per_m2": 2.55, "ceramic_surface_energy_mean_of_both_faces_J_per_m2": 5.39, "first_layer_above_highest_ceramic_atom_angstrom": 2.2, "first_layer_to_nearest_ceramic_atom": {"Co–W": {"least_angstrom": 2.46, "mean_angstrom": 2.54, "film_atoms": 13, "film_atoms_near_the_least": 13, "near_means_within_angstrom": 0.35}, "Co–C": {"least_angstrom": 3.57, "mean_angstrom": 3.74, "film_atoms": 13, "film_atoms_near_the_least": 11, "near_means_within_angstrom": 0.35}}, "in_the_top_angstrom_of_a_cell_of_the_bare_face": "1 W", "area_angstrom2": 65.9, "film_principal_strains": [-0.0187, -0.0187], "angle_as_laid_between_film_shortest_in_plane_bond_and_face_shortest_repeat_degrees": 13.9, "k_mesh": [4, 4, 1], "structure_relaxed_by_PET_MAD": {"cell_angstrom": [[8.72, 0.0, 0.0], [4.36, 7.552, 0.0], [0.0, 0.0, 25.894]], "elements": ["W", "W", "W", "W", "W", "W", "W", "W", "W", "C", "C", "C", "C", "C", "C", "C", "C", "C", "W", "W", "W", "W", "W", "W", "W", "W", "W", "C", "C", "C", "C", "C", "C", "C", "C", "C", "W", "W", "W", "W", "W", "W", "W", "W", "W", "C", "C", "C", "C", "C", "C", "C", "C", "C", "Co", "Co", "Co", "Co", "Co", "Co", "Co", "Co", "Co", "Co", "Co", "Co", "Co", "Co", "Co", "Co", "Co", "Co", "Co", "Co", "Co", "Co", "Co", "Co", "Co", "Co", "Co", "Co", "Co", "Co", "Co", "Co", "Co", "Co", "Co", "Co", "Co", "Co", "Co", "Co", "Co", "Co", "Co", "Co", "Co", "Co", "Co", "Co", "Co", "Co", "Co", "Co"], "positions_angstrom": [[8.706, -0.042, 12.299], [10.086, 2.472, 12.353], [11.709, 4.976, 12.35], [2.879, 0.036, 12.307], [4.374, 2.488, 12.326], [5.853, 5.049, 12.304], [5.841, 0.022, 12.326], [7.229, 2.521, 12.328], [8.727, 5.132, 12.357], [4.361, 5.863, 10.884], [1.443, 0.839, 10.885], [2.885, 3.34, 10.923], [7.273, 5.881, 10.888], [4.359, 0.832, 10.889], [5.808, 3.362, 10.888], [10.193, 5.861, 10.925], [7.273, 0.842, 10.886], [8.717, 3.38, 10.929], [-0.002, 0.001, 9.466], [1.448, 2.522, 9.481], [2.904, 5.028, 9.481], [2.908, 0.001, 9.468], [4.354, 2.516, 9.478], [5.814, 5.034, 9.468], [5.817, -0.004, 9.478], [7.268, 2.524, 9.478], [8.725, 5.036, 9.482], [4.36, 5.874, 8.089], [1.453, 0.839, 8.089], [2.907, 3.356, 8.089], [7.267, 5.874, 8.089], [4.36, 0.839, 8.089], [5.813, 3.356, 8.089], [10.173, 5.874, 8.089], [7.267, 0.839, 8.089], [8.72, 3.356, 8.089], [8.717, 0.001, 6.59], [10.17, 2.518, 6.59], [11.624, 5.036, 6.59], [2.904, 0.001, 6.59], [4.357, 2.518, 6.59], [5.81, 5.036, 6.59], [5.81, 0.001, 6.59], [7.264, 2.518, 6.59], [8.717, 5.036, 6.59], [4.353, 5.874, 5.5], [1.447, 0.84, 5.5], [2.9, 3.357, 5.5], [7.26, 5.874, 5.5], [4.353, 0.84, 5.5], [5.807, 3.357, 5.5], [10.167, 5.874, 5.5], [7.26, 0.84, 5.5], [8.714, 3.357, 5.5], [8.258, 2.261, 14.48], [10.549, 2.926, 14.614], [11.079, 5.239, 14.602], [11.783, 7.53, 14.426], [12.807, 3.562, 14.466], [13.428, 5.846, 14.333], [14.279, 8.124, 14.338], [15.21, 3.973, 14.434], [15.819, 6.242, 14.345], [16.548, 8.73, 14.434], [17.533, 4.538, 14.63], [18.106, 6.864, 14.474], [14.511, 1.703, 14.417], [12.843, 8.464, 16.422], [10.847, 1.508, 16.439], [11.523, 3.878, 16.497], [12.158, 6.193, 16.433], [13.187, 2.121, 16.435], [13.854, 4.436, 16.419], [14.51, 6.743, 16.38], [15.528, 2.646, 16.435], [16.161, 4.984, 16.444], [16.831, 7.332, 16.425], [9.159, 3.217, 16.505], [9.771, 5.596, 16.501], [19.174, 7.909, 16.432], [8.137, 2.292, 18.39], [10.485, 2.873, 18.39], [11.156, 5.196, 18.39], [11.827, 7.52, 18.39], [12.833, 3.454, 18.39], [13.504, 5.777, 18.39], [14.174, 8.101, 18.39], [15.181, 4.035, 18.39], [15.851, 6.358, 18.39], [16.522, 8.682, 18.39], [17.528, 4.616, 18.39], [18.199, 6.939, 18.39], [14.51, 1.711, 18.39], [12.833, 8.488, 20.394], [10.821, 1.517, 20.394], [11.491, 3.841, 20.394], [12.162, 6.164, 20.394], [13.168, 2.098, 20.394], [13.839, 4.422, 20.394], [14.51, 6.745, 20.394], [15.516, 2.679, 20.394], [16.187, 5.003, 20.394], [16.858, 7.326, 20.394], [9.144, 3.26, 20.394], [9.814, 5.584, 20.394], [19.205, 7.907, 20.394]]}, "structure_relaxed_by_DFT": {"cell_angstrom": [[8.72, 0.0, 0.0], [4.36, 7.552, 0.0], [0.0, 0.0, 25.894]], "elements": ["W", "W", "W", "W", "W", "W", "W", "W", "W", "C", "C", "C", "C", "C", "C", "C", "C", "C", "W", "W", "W", "W", "W", "W", "W", "W", "W", "C", "C", "C", "C", "C", "C", "C", "C", "C", "W", "W", "W", "W", "W", "W", "W", "W", "W", "C", "C", "C", "C", "C", "C", "C", "C", "C", "Co", "Co", "Co", "Co", "Co", "Co", "Co", "Co", "Co", "Co", "Co", "Co", "Co", "Co", "Co", "Co", "Co", "Co", "Co", "Co", "Co", "Co", "Co", "Co", "Co", "Co", "Co", "Co", "Co", "Co", "Co", "Co", "Co", "Co", "Co", "Co", "Co", "Co", "Co", "Co", "Co", "Co", "Co", "Co", "Co", "Co", "Co", "Co", "Co", "Co", "Co", "Co"], "positions_angstrom": [[8.731, -0.011, 12.273], [10.133, 2.464, 12.309], [11.688, 5.014, 12.308], [2.894, -0.0, 12.279], [4.374, 2.509, 12.28], [5.812, 5.051, 12.277], [5.822, 0.008, 12.28], [7.244, 2.498, 12.282], [8.702, 5.09, 12.322], [4.36, 5.872, 10.897], [1.454, 0.834, 10.896], [2.898, 3.342, 10.933], [7.267, 5.873, 10.904], [4.362, 0.834, 10.904], [5.81, 3.358, 10.902], [10.185, 5.867, 10.937], [7.27, 0.838, 10.898], [8.713, 3.366, 10.941], [-0.001, 0.0, 9.457], [1.45, 2.52, 9.471], [2.902, 5.03, 9.471], [2.909, -0.002, 9.459], [4.357, 2.515, 9.463], [5.812, 5.033, 9.459], [5.814, -0.004, 9.463], [7.267, 2.52, 9.464], [8.723, 5.032, 9.474], [4.36, 5.874, 8.089], [1.453, 0.839, 8.089], [2.907, 3.356, 8.089], [7.267, 5.874, 8.089], [4.36, 0.839, 8.089], [5.813, 3.356, 8.089], [10.173, 5.874, 8.089], [7.267, 0.839, 8.089], [8.72, 3.356, 8.089], [8.717, 0.001, 6.59], [10.17, 2.518, 6.59], [11.624, 5.036, 6.59], [2.904, 0.001, 6.59], [4.357, 2.518, 6.59], [5.81, 5.036, 6.59], [5.81, 0.001, 6.59], [7.264, 2.518, 6.59], [8.717, 5.036, 6.59], [4.353, 5.874, 5.5], [1.447, 0.84, 5.5], [2.9, 3.357, 5.5], [7.26, 5.874, 5.5], [4.353, 0.84, 5.5], [5.807, 3.357, 5.5], [10.167, 5.874, 5.5], [7.26, 0.84, 5.5], [8.714, 3.357, 5.5], [8.309, 2.266, 14.508], [10.624, 2.996, 14.659], [11.019, 5.351, 14.656], [11.754, 7.612, 14.437], [12.823, 3.64, 14.495], [13.41, 5.905, 14.448], [14.315, 8.15, 14.458], [15.197, 3.946, 14.454], [15.792, 6.235, 14.463], [16.588, 8.768, 14.449], [17.511, 4.505, 14.708], [18.041, 6.891, 14.511], [14.503, 1.733, 14.536], [12.834, 8.479, 16.507], [10.81, 1.543, 16.545], [11.516, 3.906, 16.633], [12.18, 6.193, 16.544], [13.164, 2.153, 16.503], [13.874, 4.471, 16.503], [14.506, 6.777, 16.472], [15.543, 2.694, 16.513], [16.177, 5.046, 16.566], [16.818, 7.377, 16.516], [9.162, 3.256, 16.649], [9.781, 5.618, 16.644], [19.187, 7.915, 16.507], [8.138, 2.319, 18.621], [10.486, 2.9, 18.621], [11.156, 5.224, 18.621], [11.827, 7.547, 18.621], [12.833, 3.481, 18.621], [13.504, 5.804, 18.621], [14.175, 8.128, 18.621], [15.181, 4.062, 18.621], [15.852, 6.385, 18.621], [16.522, 8.709, 18.621], [17.529, 4.643, 18.621], [18.199, 6.966, 18.621], [14.51, 1.738, 18.621], [12.833, 8.515, 20.624], [10.821, 1.544, 20.624], [11.492, 3.868, 20.624], [12.162, 6.192, 20.624], [13.169, 2.125, 20.624], [13.839, 4.449, 20.624], [14.51, 6.772, 20.624], [15.516, 2.706, 20.624], [16.187, 5.03, 20.624], [16.858, 7.353, 20.624], [9.144, 3.287, 20.624], [9.815, 5.611, 20.624], [19.206, 7.934, 20.624]]}, "work_of_adhesion_is_capped": "The calculated work to part is larger than the metal's own work of cohesion, so the work of adhesion is the latter. The work to part is the interface's, and a margin of under about 0.1 J/m² doesn't settle which would break first.", "notes_on_the_results": {"warnings": ["By PET-MAD's energies of known phases, these two would react, by 0.15 eV an atom. This is their contact before any new phase has grown."]}, "run_times": ["search of a film's placings with PET-MAD (106 atoms): 46 s on 16 vCPUs (AMD EPYC).", "r²SCAN+rVV10 relaxation of a slab (106 atoms): 1,132 s on 60 vCPUs (AMD EPYC).", "r²SCAN+rVV10 relaxation of a slab, 4 runs (52 to 54 atoms): 62 to 1,081 s each on 16 vCPUs (AMD EPYC, Intel Xeon)."]}